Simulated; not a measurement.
{"formula": "Cu2ZnSnS4", "space_group": "I-42m", "property": "point defect", "of": {"defect": "Ce on Cu's site"}, "method": {"name": "r²SCAN supercell at one k-point, searched from several starting structures in PBEsol, corrected for its size, and set against HSE06's band edges", "program": "VASP 6.6.1, with our DFT code for the band edges and the permittivity, and pydefect 0.10.1 for the correction", "known_error": "Levels of a 4f shell weren't checked against measurement, but in r²SCAN Eu's lay 1.1 and 2.9 eV nearer the valence band, in two crystals, than an empirical model of spectra puts them; formation energies were 0.5 eV off for Schottky and Frenkel pairs, nearly all in halides, and a like calculation of neutral oxygen vacancies was 0.8 eV off."}, "notes": ["Charges from +3 to −3 were calculated, in a supercell of 48 atoms whose images lie 10.1 Å apart. There, at one mean-value k-point, away from Γ, VASP relaxed 27 defect structures with PBEsol, and then, with r²SCAN, the best at each charge that the defect held. A relaxation stops, often at its first step in the second functional, once it is predicted to gain under 4 meV more in the first or 8 meV in the second, and that gain is counted. One that runs out of steps may have up to 50 meV left. The size correction (after Kumagai and Oba) uses a static permittivity of 10.5 to 11.2 by axis, from our DFT code's perturbation theory with r²SCAN. That functional gives this crystal a direct gap of only 0.33 eV, so the permittivity is a rough one, from a coarse k-mesh that avoids the points of high symmetry.", "Only the nearest neighbours are listed, so longer bonds may be left out.", "The remaining notes are on the crystal's structure and ground state.", "r²SCAN puts Cu's and Ag's filled d levels too high, so such a compound's gap is typically 0.6 to 1.1 eV too narrow, and can close."], "caution": "Some of these results are doubtful; see the notes after them.", "structure": {"cell": {"a": 5.404, "c": 10.855}, "sites": [["Cu", "4d", 0, 0.5, 0.25], ["Zn", "2a", 0, 0, 0], ["Sn", "2b", 0, 0, 0.5], ["S", "8i", 0.2424, 0.2424, 0.1328]], "relaxed_in": "r²SCAN", "starting_structure": "a calculated one from the Materials Project"}, "values": {"stable_charges": null, "transition_levels": null, "formation_energy_with_fermi_level_at_valence_band_top_eV": null, "formation_energy_with_fermi_level_in_mid_gap_eV": null}, "ground_state": {"method": "r²SCAN", "program": "our DFT code", "energy_above_hull_meV_per_atom": 5, "magnetic_order": "none"}, "notes_on_the_results": {"notes": ["The band edges are HSE06's, by our DFT code, 1.2 eV apart. Aligned by the mean electrostatic potential, HSE06's valence-band top lies 0.68 eV below r²SCAN's, and its conduction-band bottom 0.12 eV above r²SCAN's, whose gap is 0.35 eV with the supercell's settings. These values leave out spin–orbit coupling, which hardly changes the ground state's gap. Unless it is said below, a deep level stays put while those edges move, so its depth changes by that edge's shift.", "The defect's levels aren't settled, since at a charge of +1, −1 and −2 a run didn't finish or didn't settle.", "The study goes on without counting those runs of the defect, so none of the numbers below is settled. As the Fermi level rises through the gap, the defect's charge goes from +2 to 0. (+2/0) lies 0.80 eV above the valence-band top and 0.35 eV below the conduction-band bottom. It takes more than one electron at once (negative U), and there the charge +1 lies 0.27 eV higher.", "At a charge of +2, with one unpaired electron and 95% of the atoms' spin on one Ce, it has 4 S at 2.71 Å, where Cu had 4 S at 2.30 Å. At a charge of 0, with one unpaired electron and 94% of the atoms' spin on one Ce, it has 5 S at 2.69 to 2.82 Å and 1 Cu at 3.17 Å, where Cu had 4 S at 2.30 Å, and lies 0.8 Å off the site, and one S atom has moved 1.0 Å towards the defect's site.", "Formation energy, not settled: 2.84 eV with the Fermi level in mid-gap (1.69 eV at the valence-band top and 3.29 eV at the conduction-band bottom), under the conditions of growth that favour the defect most, with chemical potentials, counted from the elements at 0 K, of −4.91 eV for Ce and 0.00 eV for Cu, in equilibrium with solid SnS from the Materials Project, solid ZnS from the Materials Project and solid CeCuS₂ from Alexandria. These energies put the crystal 5 meV per atom above its competing phases of other formulas, which is within the functional's error, so it is taken as level with them, which narrows the chemical potentials' range or fixes them.", "At a charge of +1 the defect can capture an electron from the conduction-band bottom, which frees 0.62 eV. Its luminescence isn't settled, since its levels aren't, so these numbers are only for information. The atoms then move, by 2.5 amu^½ Å in mass-weighted distance, and give 0.20 eV to phonons, so the emission peaks at 0.43 eV. Of that relaxation, 0.05 eV is the correction for the cell's size, mostly for the ions' polarisation beyond it. The motion and its forces are only those within the cell. By the forces that set off that motion, the phonons' mean energy is 31 meV, and so the Huang–Rhys factor is 6.3. That makes the band 0.18 eV wide at half its height in the cold, and 0.25 eV at 300 K. The two states' parabolas cross 0.23 eV up, which is the classical barrier to capture without light. Any error in HSE06's gap passes into these energies. This capture is at the level (+1/0), 0.54 eV above the valence-band top and 0.62 eV below the conduction-band bottom. That isn't among the levels above, since the state at a charge of +1 misses being stable by 0.27 eV where it comes nearest. In that state, it has 5 S at 2.63 to 2.78 Å and 1 Cu at 3.12 Å, where Cu had 4 S at 2.30 Å, and lies 0.8 Å off the site, and one S atom has moved 0.9 Å towards the defect's site.", "At a charge of +1, −1 and −2 at least one starting structure didn't settle, or rearranged the whole cell, and is left out. Where Ce has a partly filled d or f shell, its levels are less sure, since r²SCAN misplaces such a shell. Spin–orbit coupling is left out, though it is strong in the f shell of Ce. Not every starting structure settled in the search for a distortion that traps an electron at a charge of +1, so a lower state at a charge of 0 may have been missed.", "Another form of this crystal is 3 meV per atom lower, so this one may be unstable to a distortion that this supercell can't hold."]}, "run_times": {"this_property": ["Our DFT code, HSE06 single point with band energies (8 atoms, 5×5×5 k-mesh, bands at 1 k-point): 46 s on 16 vCPUs (AMD EPYC).", "Our DFT code, r²SCAN single point with band energies (8 atoms, 147 k-points, bands at 4 k-points): 7 s on 4 vCPUs (AMD EPYC).", "Our DFT code, r²SCAN DFPT permittivity and Born charges with their ground state (8 atoms, 75 k-points): 5.6 min on 4 vCPUs (AMD EPYC).", "Our DFT code, r²SCAN DFPT Γ-point phonons with their ground state (8 atoms, 75 k-points): 5.6 min on 16 vCPUs (AMD EPYC).", "pydefect, finite-size charge corrections, 30 runs: 2 to 3 s each on 4 vCPUs, summing to 74 s.", "Its runs, timed or not, include those on the perfect crystal, and any on an element, but not those behind its hull of competing phases."]}}